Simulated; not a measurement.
{"subject": "Diffusion of one Ag adatom on Pt(111) under 1.5% of biaxial compression", "series": ["Adatoms on Pt(111) under 1.5% of biaxial compression, in which the adatom changes", "Ag adatoms on Pt(111), under strain, in which the biaxial strain changes"], "substrate": "The cell has Pt₆₄ and one adatom, in 10.94 × 10.94 Å at 60°, and is 22.3 Å high. It was cut from the fcc crystal (a = 3.926 Å in r²SCAN+rVV10), with close-packed rows along x, and its lowest 32 atoms are held. The clean slab was relaxed in each semilocal method, also from one random shake, which found nothing lower by over 0.02 eV. No other reconstruction was tried, whatever the real face does.", "method": {"r²SCAN+rVV10": "Plane-wave PAW in the DFT code, with a cutoff of 570 eV (the middle of a smooth one), 3 × 3 k-points centred on Γ, Gaussian smearing of 0.15 eV extrapolated to zero, and a dipole correction. Sites and saddles were run without spin, unless a test of each found a lower magnetic state. Each site and saddle is converged to 0.03 eV/Å on DFT's own forces, and each saddle's DFT curvature along its path is negative or nearly zero, unless a doubt says otherwise. Forces had an SCF tolerance of 1e-6 eV an atom, which is looser than the default. Each energy had the default, and the program's search for lower electronic states.", "PBEsol": "Converged in the same way at its own lattice constant (-0.2%), with a cutoff of 420 eV. Its points began at r²SCAN+rVV10's, and it had no search of its own for other sites or paths.", "RPBE": "Converged in the same way at its own lattice constant (+1.7%), with a cutoff of 420 eV. Its points began at r²SCAN+rVV10's, and it had no search of its own for other sites or paths.", "search": "The learned potential PET-MAD-S v1.6.0, corrected to this case's 10 r²SCAN+rVV10 points, proposed the structures. From 6 unlike places it found 2 sites and traced 2 paths between sites, and 4 exchanges with one surface atom, of which DFT followed the lowest if it came within about 0.6 eV of the hops. Every energy here is DFT's, but which sites a saddle joins, and the stability of each point in other directions, rest on that corrected potential. An exchange that DFT didn't follow can still end far below the adatom's lowest site.", "left_out": "The energies have no zero-point or thermal part, and no spin–orbit coupling. The cell is neutral, and the surface has no defects but those named."}, "known_errors": ["No measurement on a strained, capped, alloyed or partly covered metal was compared. Against 87 measured barriers on flat faces, mostly of metals, r²SCAN+rVV10's median error is 26% (0.08 eV), more often too high than too low, which misses our mark of 20%. Between cases that share an adatom or a substrate and differ by over 0.1 eV, it has the right order in 169 of 186 pairs, with a mean error of 47% of the mean difference. The measurements have errors too, and those of different laboratories sometimes differ severalfold. On the 67 that all three have, the median errors are 25% in r²SCAN+rVV10, 26% in PBEsol and 19% in RPBE.", "Against 26 measured adsorption energies of metal atoms, nearly all on metals, r²SCAN+rVV10's median error is 26% (0.53 eV; always guessing the measured median gives 15%), and it binds too strongly in 21. That misses our mark of 10%.", "A harder search from other starts, begun on another potential, was made for 24 random cases of this sort. It changed none of 31 barriers by over 0.03 eV, and 2 more had a value in only one of the searches. Rearranged structures are only met by chance, and it met one over 0.1 eV below the usual search's lowest in 1 of those cases. In one its lowest site was 1.6 eV (20%) higher.", "In 15 random cases on flat metals, two more layers with a finer k-mesh and more vacuum changed barriers by a mean of 0.01 eV (2% of their mean size) and at most 0.03 eV, and adsorption energies by a mean of 0.04 eV (1% or less of their mean size) and at most 0.14 eV. In 1 case the larger cell gave no barrier. In one more the two cells' lowest sites were unlike structures, 2.8 eV apart.", "In 11 random cases on flat metals, a wider cell changed barriers by a mean of 0.01 eV (3% of their mean size) and at most 0.07 eV, and adsorption energies by a mean of 0.04 eV (1% of their mean size) and at most 0.11 eV. In one more the two cells' lowest sites were unlike structures, 1.1 eV apart."], "meanings": "An adsorption energy is from the clean slab and the free atom, and is negative where the atom binds. A barrier for hopping is the highest saddle on the lowest route that was found from the adatom's lowest site to a copy of it, less that site's energy. A structure counts as rearranged, and not as a site, if an atom of the slab has left its place, or if the adatom lies over 2 Å below where it would touch the slab from above (by covalent radii).", "doubts": ["Some of these results are doubtful; see the notes after them."], "energies_eV": {"barrier for hopping, in the easiest direction": {"r²SCAN+rVV10": 0.113, "PBEsol": 0.118, "RPBE": 0.09}, "adsorption energy": {"r²SCAN+rVV10": -3.001, "PBEsol": -2.833, "RPBE": -2.057}}, "agreement_between_methods": ["The barrier for hopping spans 0.028 eV among these 3 methods, or 26% of their mean size.", "The adsorption energy spans 0.944 eV among these 3 methods, or 36% of their mean size.", "They agree on the sign of each energy that more than one of them gives."], "rates_per_second": {"about": "At 25, 100, 250 and 400 °C, for crossing one copy of that saddle from the site that its barrier counts from, by transition-state theory with no tunnelling or recrossing. Every method takes r²SCAN+rVV10's prefactors, which treat the adatom alone, on a held slab, as a quantum harmonic oscillator. The prefactors haven't been checked against measurements, and an error of 0.1 eV in a barrier changes a rate 49-fold at 25 °C and 5.6-fold at 400 °C.", "hopping, in the easiest direction": {"prefactor": "1.5e12, 1.5e12, 1.5e12, 1.5e12 (from vibrations of 1.9, 1.9 and 4.4 THz at the site, and 2.4 and 4.4 THz across the saddle)", "note": "The barrier is under 3 kT from 100 °C in RPBE, and from 250 °C in r²SCAN+rVV10 and PBEsol. The motion is then no longer by separate hops, and the rate is only a scale.", "r²SCAN+rVV10": "1.8e10, 4.4e10, 1.2e11, 2.1e11", "PBEsol": "1.5e10, 3.8e10, 1.1e11, 1.9e11", "RPBE": "4.5e10, 9.1e10, 2.0e11, 3.2e11", "fastest_over_slowest": "3, 2.4, 1.9, 1.6"}}, "routes_in_r²SCAN+rVV10": {"barrier for hopping, in the easiest direction": "Routes of this height span the whole plane. On the corrected potential one of them has 2 moves, of 1.6 and 1.6 Å, and advances by (-2.7, 0.0) Å."}, "sites_and_saddles_in_r²SCAN+rVV10": {"lowest site": {"place": "an fcc hollow (above no atom of the second layer)", "nearest_neighbours_A": "3 Pt at 2.70", "height_over_the_clean_slab's_outermost_atom_A": 2.16, "most_displaced_atom_of_the_slab": "Pt, by 0.05 Å", "adatom's_Bader_charge_e": 0.35, "adatom's_Hirshfeld_moment_muB": 0.0, "change_in_the_work_function_eV": -0.79, "atoms_around_the_adatom_A": "Ag 0.00 0.00 0.00; Pt -1.41 -0.81 -2.16; Pt 1.41 -0.81 -2.16; Pt 0.00 1.62 -2.16; Pt 0.00 -3.16 -2.15; Pt -2.74 1.58 -2.16; Pt 2.74 1.58 -2.15"}, "saddle of the hop": {"energy_over_the_lowest_site_eV": 0.113, "place": "a bridge", "nearest_neighbours_A": "1 Pt at 2.64, 1 Pt at 2.65, 1 Pt at 3.15", "height_over_the_clean_slab's_outermost_atom_A": 2.19, "most_displaced_atom_of_the_slab": "Pt, by 0.08 Å", "adatom's_Bader_charge_e": 0.36, "adatom's_Hirshfeld_moment_muB": 0.0, "change_in_the_work_function_eV": -0.8, "adatom's_rough_share_of_the_motion_along_the_path": 0.96, "atoms_around_the_adatom_A": "Ag 0.00 0.00 0.00; Pt -0.67 -1.25 -2.23; Pt 0.76 1.22 -2.22; Pt -2.00 1.16 -2.14; Pt 2.09 -1.20 -2.14; Pt -3.39 -1.21 -2.18; Pt -0.64 3.55 -2.18"}, "other site 1": {"energy_over_the_lowest_site_eV": 0.037, "place": "an hcp hollow (above an atom of the second layer)", "nearest_neighbours_A": "3 Pt at 2.71", "height_over_the_clean_slab's_outermost_atom_A": 2.18, "most_displaced_atom_of_the_slab": "Pt, by 0.04 Å", "adatom's_Bader_charge_e": 0.35, "adatom's_Hirshfeld_moment_muB": 0.0, "change_in_the_work_function_eV": -0.79, "atoms_around_the_adatom_A": "Ag 0.00 0.00 0.00; Pt -1.40 0.81 -2.18; Pt 1.40 0.81 -2.18; Pt 0.00 -1.62 -2.18; Pt -2.74 -1.58 -2.18; Pt 0.00 3.16 -2.18; Pt 2.74 -1.58 -2.18"}}, "clean_surface": {"work_function_eV": {"r²SCAN+rVV10": 5.85, "PBEsol": 5.82, "RPBE": 5.57}, "top_layer's_d_band_centre_from_the_Fermi_level_eV": {"r²SCAN+rVV10": {"Pt": -2.41}}}, "free_atom": {"moment_muB": {"r²SCAN+rVV10": 1.0, "PBEsol": 1.0, "RPBE": 1.0}}, "notes_on_the_results": {"doubts": ["For the lowest site, saddle of the hop, other site 1 and clean slab, the program warned in r²SCAN+rVV10 that it couldn't rule out a lower magnetic state."]}, "run_times": ["r²SCAN+rVV10 relaxation of a bulk metal in the DFT code (1 atoms): 10 s on 8 vCPUs (AMD EPYC).", "r²SCAN+rVV10 relaxation of a clean slab (64 atoms): 1,061 s on 16 vCPUs (AMD EPYC).", "search for sites and paths on the learned potential PET-MAD-S v1.6.0 (65 atoms): 277 s on 8 vCPUs (AMD EPYC).", "r²SCAN+rVV10 single points that steer the search in the DFT code, 2 runs (65 atoms): 13 to 23 s each on one H100.", "search for sites and paths on the learned potential PET-MAD-S v1.6.0, corrected to the DFT points so far, 3 runs (65 atoms): 92 to 290 s each on 8 vCPUs (AMD EPYC, Intel Xeon).", "r²SCAN+rVV10 points that settle a minimum, and its search for lower states, in the DFT code, 2 runs (65 atoms): 77 to 90 s each on one H100.", "r²SCAN+rVV10 points that settle a saddle, and its search for lower states, in the DFT code (65 atoms): 83 s on one H100.", "r²SCAN+rVV10 single point of a clean slab, with the search for lower states, in the DFT code (64 atoms): 2,385 s on 16 vCPUs (Intel Xeon 6975P-C).", "r²SCAN+rVV10 states of a free atom in the DFT code (1 atoms): 38 s on 8 vCPUs (AMD EPYC).", "r²SCAN+rVV10 single points for the adatom's vibrations in the DFT code, 2 runs (65 atoms): 25 to 29 s each on one H100.", "PBEsol relaxation of a bulk metal in the DFT code (1 atoms): 7 s on 8 vCPUs (AMD EPYC).", "PBEsol relaxation of a clean slab, 2 runs (64 atoms): 53 to 374 s each on 16 vCPUs (AMD EPYC).", "PBEsol single point of a clean slab, with the search for lower states, in the DFT code (64 atoms): 192 s on 16 vCPUs (AMD EPYC).", "PBEsol states of a free atom in the DFT code (1 atoms): 9 s on 8 vCPUs (AMD EPYC).", "PBEsol points that settle a minimum, and its search for lower states, in the DFT code, 2 runs (65 atoms): 30 to 31 s each on one H100.", "PBEsol points that settle a saddle, and its search for lower states, in the DFT code (65 atoms): 32 s on one H100.", "RPBE relaxation of a bulk metal in the DFT code (1 atoms): 8 s on 8 vCPUs (AMD EPYC).", "RPBE relaxation of a clean slab, 2 runs (64 atoms): 25 to 368 s each on 16 vCPUs (AMD EPYC, Intel Xeon).", "RPBE single point of a clean slab, with the search for lower states, in the DFT code (64 atoms): 284 s on 16 vCPUs (Intel Xeon).", "RPBE states of a free atom in the DFT code (1 atoms): 10 s on 8 vCPUs (AMD EPYC).", "RPBE points that settle a minimum, and its search for lower states, in the DFT code, 2 runs (65 atoms): 29 to 45 s each on one H100.", "RPBE points that settle a saddle, and its search for lower states, in the DFT code (65 atoms): 32 s on one H100."]}